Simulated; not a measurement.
{"formula": "Cs2PaOBr5", "space_group": "I4mm", "property": "relaxed structure and formation energy", "method": {"name": "r²SCAN+rVV10", "program": "dft", "known_error": "On compounds of Pa to Cm in our tests, with or without rVV10, it missed over 50 measured formation enthalpies by 0.07 to 0.08 eV per atom and 147 volumes by 2.2% on average. Its competing phases and elements may have used any of our builds. Put on one zero, their energies agreed within 0.13 meV per atom in nine of ten, but about one magnetic run in fifty ended in another state."}, "notes": ["A learned potential took the relaxation's first steps, and DFT finished it. No distortion of lower symmetry was looked for, except any that an order of spins or orbitals brings, so the crystal may be unstable against one.", "The values with spin–orbit coupling rest on a further run, with no atom moved. All the others leave it out. With Pa to Cm we haven't tested the coupling's effect on the formation energy against measurement, and it can differ much between functionals and between programs.", "The hull is built from a list of measured and predicted phases of these elements, in the same method. Most of those were relaxed by a learned potential and then loosely by DFT, which in a few left the potential's cell as it was.", "In our tests the cohesive energies of Th to Cm missed by up to 1 eV per atom.", "A label such as Br1 counts that element's sites, in the structure's order.", "Our list of phases has no other structure of this formula, so none was compared.", "Few compounds of Pa have been made, so a missing competing phase is likelier than usual.", "Protactinium has no stable isotope, so this crystal is radioactive.", "Where empty 5f levels set the gap, that in r²SCAN+rVV10 can be far narrower than a hybrid functional's, and we haven't tested it against measurement.", "With spin–orbit coupling a gap in r²SCAN+rVV10 is usually too narrow, so it needn't be nearer the real one than the gap without."], "structure": {"cell": {"a": 7.815, "c": 10.512}, "sites": [["Cs", "4b", 0, 0.5, 0], ["Pa", "2a", 0, 0, 0.236], ["O", "2a", 0, 0, 0.062], ["Br", "2a", 0, 0, 0.5002], ["Br", "8c", 0.2547, 0.2547, 0.2512]], "relaxed_in": "r²SCAN+rVV10", "before_relaxation": {"source": "a calculated one from the Alexandria database", "space_group": "I4mm", "cell": {"a": 8.128, "c": 10.958}, "sites": [["Cs", "4b", 0, 0.5, 0], ["Pa", "2a", 0, 0, 0.2393], ["O", "2a", 0, 0, 0.0703], ["Br", "2a", 0, 0, 0.4954], ["Br", "8c", 0.2466, 0.2466, 0.2514]]}}, "values": {"formation_energy_eV_per_atom": -2.178, "energy_above_hull_meV_per_atom": 27, "cohesive_energy_eV_per_atom": 4.25, "band_gap_eV": 3.1, "gap_is_direct": true, "least_direct_gap_eV": 3.1, "density_g_per_cm3": 4.72, "volume_Å3_per_atom": 35.67, "magnetic_order": "none", "formation_energy_with_spin_orbit_eV_per_atom": -2.181, "band_gap_with_spin_orbit_eV": 2.88, "least_direct_gap_with_spin_orbit_eV": 2.9, "dimensions_of_bonding": 3, "is_polar": true, "nearest_neighbours_Å": {"Pa–O": 1.83, "Pa–Br": 2.78, "Cs–Br": 3.81}, "neighbours": {"Cs": "10 Br (4 at 3.81, 4 at 3.82 and 2 at 3.91 Å) and 2 O at 3.96 Å [CsBr₁₀O₂ cuboctahedron]", "Pa": "1 O at 1.83 Å and 5 Br (1 at 2.78 and 4 at 2.82 Å) [PaOBr₅ octahedron, uneven bonds, angles 87 to 93°]", "O": "1 Pa at 1.83 Å and 4 Cs at 3.96 Å", "Br1": "1 Pa at 2.78 Å and 4 Cs at 3.91 Å", "Br2": "1 Pa at 2.82 Å and 4 Cs (2 at 3.81 and 2 at 3.82 Å)"}, "lowest_mixture_of_other_formulas": [{"formula": "CsPaBr6", "space_group": "C2/c", "share_of_atoms": 0.444, "formation_energy_eV_per_atom": -1.789, "structure_is_by_analogy": true}, {"formula": "CsBr", "space_group": "Pm-3m", "share_of_atoms": 0.333, "formation_energy_eV_per_atom": -2.06, "structure_is_from": "the Materials Project"}, {"formula": "PaO2Br", "space_group": "Cmcm", "share_of_atoms": 0.222, "formation_energy_eV_per_atom": -3.254, "structure_is_by_analogy": true}], "energy_above_that_mixture_meV_per_atom": 27}, "notes_on_the_results": {"notes": ["The formation energy is relative to bcc Cs, tetragonal Pa, O₂ molecules and solid Br₂.", "No moments survive from a start with parallel spins.", "The band gap is direct, at Γ."]}, "run_times": {"relaxation_and_ground_state": ["The learned potential PET-MAD, first guess at the structure, which DFT may not use (9 atoms): 11 s on 4 vCPUs (AMD EPYC).", "r²SCAN+rVV10 single point, 2 runs (9 atoms, 3×3×3 k-mesh): 12 s and 21 s (spin-polarised) on 4 vCPUs (Intel Xeon).", "r²SCAN+rVV10 relaxation (9 atoms, 3×3×3 k-mesh, 7 steps): 27 s on 4 vCPUs (Intel Xeon).", "r²SCAN+rVV10 relaxation (9 atoms, 5×5×5 k-mesh, 2 steps): 14 s on 16 vCPUs (Intel Xeon).", "r²SCAN+rVV10 single point with band energies, 2 runs (9 atoms, 3×3×3 k-mesh): 14 s (bands at 10 k-points) and 24 s (bands at 37 k-points) on 4 vCPUs (Intel Xeon).", "r²SCAN+rVV10+SOC single point with band energies, 2 runs (9 atoms, 3×3×3 k-mesh): 6 s (bands at 9 k-points) and 19 s (with a search for the band edges over many further k-points) on 16 vCPUs (Intel Xeon).", "Together these used 18 vCPU-minutes."]}}